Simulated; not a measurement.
{"formula": "PmGaTeO6", "space_group": "P-31c", "property": "refractive index and optical absorption", "method": {"name": "r²SCAN by independent particles, moved to HSE06's gap, without excitons, local fields, phonons or spin–orbit coupling", "program": "our DFT code", "known_error": "We have no test with 4f electrons held in the core, and in our tests on 54 other crystals with direct gaps over 1.2 eV, it missed the refractive index measured below the gap by 3% on average."}, "notes": ["If p, d or f levels of Te form a band edge, spin–orbit coupling mixes them, which can brighten a weak or forbidden transition, though not one that parity forbids. The 4f electrons of Pm are held in the core, so every transition from or to them is missing, and the real crystal can absorb light below these onsets.", "The remaining notes are on the crystal's structure and ground state.", "Pm is calculated as trivalent, with its 4f electrons held in the core, so their moment and levels are left out. Its PAW file is pslibrary's, regenerated with an added f projector that was set by agreement with VASP.", "The gap in r²SCAN is usually too narrow, but the 4f levels that are left out, above all Pr's and Tb's, can really lie inside a wide gap, and make the real one narrower still.", "The ground state's values with spin–orbit coupling are our DFT code's without it, plus the changes that VASP finds in r²SCAN, since our DFT code can't add it with our PAW files that hold 4f electrons in the core."], "structure": {"cell": {"a": 5.132, "c": 10.149}, "sites": [["Pm", "2b", 0, 0, 0], ["Ga", "2c", "1/3", "2/3", 0.25], ["Te", "2d", "2/3", "1/3", 0.25], ["O", "12i", 0.0084, 0.3728, 0.6433]], "relaxed_in": "r²SCAN", "starting_structure": "a calculated one from the Alexandria database"}, "values": {"refractive_index_at_long_wavelengths": 1.86, "electronic_permittivity": 3.47, "refractive_index_at_589_nm": 1.89, "refractive_index_at_589_nm_by_polarisation": {"across c": 1.89, "along c": 1.88}, "birefringence_at_long_wavelengths": 0.018, "birefringence_at_589_nm": 0.019, "abbe_number": 49, "onset_of_direct_absorption_at_1_per_μm_eV": 5.64, "onset_above_band_gap_eV": 0.36, "onset_of_direct_absorption_at_10_per_μm_eV": 6.04, "direct_absorption_at_589_nm_per_μm": 0, "efficiency_of_an_ideal_solar_cell_0.5_μm_thick_by_direct_absorption_percent": 0.0}, "ground_state": {"method": "r²SCAN", "program": "our DFT code", "energy_above_hull_meV_per_atom": 0, "magnetic_order_without_4f_moments": "none"}, "notes_on_the_results": {"notes": ["Every transition is moved up by 1.14 eV, which makes the least direct gap 5.32 eV, as in HSE06. The band gap in HSE06 is 5.27 eV, and without phonons nothing is absorbed between the two.", "The transition across r²SCAN's least direct gap, at Γ, is weak: its Kane energy 2|p|²/m is 0.10 eV, as a mean over polarisations (0.16 across c and 0.00 along c). That is summed over the 2 transitions within about 0.03 eV of the lowest. The first transition at that point whose mean Kane energy is 1 eV or more lies 0.38 eV higher.", "Direct absorption that is under 1 per μm, but can still matter in a thick piece, begins at the least direct gap of 5.32 eV.", "The polarisations' onsets lie close together: their spread, from where one reaches 1 per μm to where all do, is 0.02 eV.", "Up to 12 eV, the mean ε₂, smoothed by 0.1 eV, has peaks of 2.2 at 6.8 eV, 3.7 at 8.4 eV and 5.6 at 10.8 eV.", "The onsets share the error of HSE06's gap. In our tests on crystals other than halides to which it gave 4 to 6 eV, HSE06 missed 14 measured band gaps by 0.4 eV on average, nearly always too narrow, and 28 edges of absorption by as much, either way."]}, "run_times": {"this_property": ["Our DFT code, HSE06 single point with band energies (18 atoms, 32 k-points, bands at 1 k-point): 43 s on 16 vCPUs (Intel Xeon).", "Our DFT code, r²SCAN single point with independent-particle optics (18 atoms, 75 k-points, 138 bands, k·p interpolation between the k-points): 73 s on 4 vCPUs (Intel Xeon).", "Our DFT code, r²SCAN single point with independent-particle optics (18 atoms, 75 k-points, 1 k-point for the optics, 41 empty bands): 18 s on 4 vCPUs (Intel Xeon).", "Together these used 18 vCPU-minutes."]}}